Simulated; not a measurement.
{"formula": "CoCu3In6", "space_group": "P3m1", "property": "relaxed structure and formation energy", "method": {"name": "r²SCAN", "program": "dft", "known_error": "On alloys and other crystals with few anions or none in our tests, it missed measured formation enthalpies by 0.05 eV per atom and volumes by 1.5% on average. Its competing phases and elements may have used any of our builds. Put on one zero, their energies agreed within 0.13 meV per atom in nine of ten, but about one magnetic run in fifty ended in another state."}, "notes": ["A learned potential took the relaxation's first steps, and DFT finished it. No distortion of lower symmetry was looked for, except any that an order of spins or orbitals brings, so the crystal may be unstable against one.", "The hull is built from a list of measured and predicted phases of these elements, in the same method. Most of those were relaxed by a learned potential and then loosely by DFT, which in a few left the potential's cell as it was.", "In our tests the cohesive energies of 22 transition metals missed by 0.4 eV per atom on average, and a compound carries its elements' errors in proportion.", "The states at the Fermi level are averaged over about 0.1 eV.", "A label such as Cu1 counts that element's sites, in the structure's order.", "Our list of phases has no other structure of this formula, so none was compared.", "r²SCAN puts the magnetic metals Cr, Fe and Co too low in energy beside many of their compounds, so one that has been made can seem unstable, most of all where that element is among its competing phases. In our tests, the formation energies of CoSb, Co₂P, Zr₂Co, HfCo₂, FeGe, FeSi and Cr₃Si lay about 0.1 to 0.2 eV per atom above measured ones, but those of Pt's alloys with Cr or Fe (CrPt₃, FePt, FePt₃ and Fe₃Pt) lay about as far below."], "values": {"formation_energy_eV_per_atom": 0.001, "energy_above_hull_meV_per_atom": 71, "cohesive_energy_eV_per_atom": 3.08, "band_gap_eV": 0.0, "states_at_fermi_level_per_eV_per_atom": 0.28, "unenhanced_sommerfeld_coefficient_mJ_per_K2_per_mol_of_atoms": 0.65, "density_g_per_cm3": 8.4, "volume_Å3_per_atom": 18.55, "magnetic_order": "none", "dimensions_of_bonding": 3, "is_polar": true, "nearest_neighbours_Å": {"Co–In": 2.58, "Cu–In": 2.64}, "neighbours": {"Co": "8 In at 2.58 to 2.82 Å and 3 Cu at 2.99 Å", "Cu1 and Cu3": "8 In at 2.69 to 2.85 Å and 3 Cu at 3.02 Å", "Cu2": "8 In at 2.64 to 2.80 Å and 3 Co at 2.99 Å", "In1 and In2": "1 Co at 2.58 to 2.65 Å, 4 Cu at 2.71 to 2.85 Å and 6 In at 2.99 to 3.31 Å", "In3": "5 Cu (1 at 2.66, 1 at 2.70 and 3 at 2.82 Å) and 6 In (3 at 3.03 and 3 at 3.24 Å)", "In4": "2 Cu at 2.64 and 2.72 Å, 3 Co at 2.82 Å and 6 In (3 at 2.99 and 3 at 3.07 Å)", "In5": "3 Co at 2.63 Å, 3 Cu at 2.76 Å and 6 In (3 at 3.07 and 3 at 3.31 Å)", "In6": "6 Cu (3 at 2.69 and 3 at 2.71 Å) and 6 In at 3.24 Å"}, "lowest_mixture_of_other_formulas": [{"formula": "CuIn2", "space_group": "Fm-3m", "share_of_atoms": 0.9, "formation_energy_eV_per_atom": -0.078, "structure_is_by_analogy": true}, {"formula": "Co", "share_of_atoms": 0.1}], "energy_above_that_mixture_meV_per_atom": 71}, "structure": {"cell": {"a": 4.472, "c": 10.712}, "sites": [["Co", "1a", 0, 0, 0], ["Cu", "1a", 0, 0, 0.494], ["Cu", "1b", "1/3", "2/3", 0.1399], ["Cu", "1b", "1/3", "2/3", 0.6401], ["In", "1a", 0, 0, 0.2406], ["In", "1a", 0, 0, 0.7529], ["In", "1b", "1/3", "2/3", 0.3881], ["In", "1b", "1/3", "2/3", 0.8936], ["In", "1c", "2/3", "1/3", 0.0479], ["In", "1c", "2/3", "1/3", 0.5705]], "relaxed_in": "r²SCAN", "before_relaxation": {"source": "a guess, made by putting other elements into another crystal's structure, and relaxing or resizing it with learned potentials", "space_group": "P3m1", "cell": {"a": 4.479, "c": 10.736}, "sites": [["Co", "1a", 0, 0, 0], ["Cu", "1a", 0, 0, 0.4953], ["Cu", "1b", "1/3", "2/3", 0.1366], ["Cu", "1b", "1/3", "2/3", 0.6371], ["In", "1a", 0, 0, 0.2394], ["In", "1a", 0, 0, 0.7531], ["In", "1b", "1/3", "2/3", 0.3861], ["In", "1b", "1/3", "2/3", 0.8913], ["In", "1c", "2/3", "1/3", 0.0459], ["In", "1c", "2/3", "1/3", 0.5695]]}}, "notes_on_the_results": {"notes": ["The formation energy is relative to ferromagnetic fcc Co (lower in r²SCAN than its usual form), fcc Cu and tetragonal In.", "The relaxed crystal is itself among the listed phases, one built by analogy with a form of CoCu₃Al₆.", "No lower state came from starting with parallel or opposed spins. The first, coarse run had moments, which died in the relaxation."]}, "run_times": {"relaxation_and_ground_state": ["The learned potential PET-OMat, first guess at the structure, which DFT may not use (10 atoms): 10 s on 4 vCPUs (Intel Xeon).", "r²SCAN single point, 7 runs (10 atoms): from 16 s to 45 s (both of those: 243 k-points, spin-polarised, light settings) on 4 vCPUs (Intel Xeon), summing to 3.4 min.", "r²SCAN single point, 3 runs (20 atoms, 128 k-points, spin-polarised, light settings): 41 s to 2.0 min each on 16 vCPUs (Intel Xeon), summing to 4.1 min.", "r²SCAN relaxation, 3 runs (10 atoms): from 14 s (605 k-points, 4 steps) to 24 s (243 k-points, spin-polarised, 5 steps) on 16 vCPUs (Intel Xeon), summing to 54 s.", "r²SCAN single point with band energies (10 atoms, 243 k-points, bands at 139 k-points): 18 s on 16 vCPUs (Intel Xeon).", "Together these used 99 vCPU-minutes."]}}